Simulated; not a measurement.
{"formula": "TlMn(BO3)2", "space_group": "P-1", "property": "band gap", "method": {"name": "HSE06, without phonons or spin–orbit coupling, but for the values that name the coupling", "program": "dft", "known_error": "In our tests on 44 magnetic insulators of 3d metals, HSE06 missed the measured gap, mostly an edge of absorption, by 0.7 eV on average, and was usually too wide."}, "notes": ["Whether the gap is direct is judged in the zone of the magnetic cell, which is twice as large as the crystal's primitive cell and folds its bands.", "Excitations within a partly filled d shell can absorb light far below this gap.", "That is with the moments along c, and is only an estimate, since a magnet's band edges may be other states in the two methods.", "The remaining notes are on the crystal's structure and ground state.", "r²SCAN+U can choose the wrong magnetic order, or give one to a crystal that really has none."], "structure": {"cell": {"a": 4.701, "b": 4.816, "c": 5.767, "alpha": 68.29, "beta": 66.15, "gamma": 62.52}, "sites": [["Tl", "1a", 0, 0, 0], ["Mn", "1h", 0.5, 0.5, 0.5], ["B", "2i", 0.2249, 0.2568, 0.2702], ["O", "2i", 0.0696, 0.4801, 0.7262], ["O", "2i", 0.2569, 0.9677, 0.2516], ["O", "2i", 0.4982, 0.7154, 0.7263]], "relaxed_in": "r²SCAN+U (U = 1.7 eV on Mn)", "starting_structure": "a calculated one from the Alexandria database"}, "values": {"band_gap_eV": 3.03, "gap_type": "indirect", "least_direct_gap_eV": 3.19, "band_gap_with_spin_orbit_eV": 3.03, "sizes_of_the_largest_moments_within_atomic_spheres_μB": {"Mn": 3.38}}, "ground_state": {"method": "r²SCAN+U", "program": "dft", "energy_above_hull_meV_per_atom": 19, "band_gap_eV": 1.61, "band_gap_with_spin_orbit_eV": 1.61, "magnetic_order": "antiferromagnetic"}, "notes_on_the_results": {"notes": ["Spin–orbit coupling doesn't change the gap in r²SCAN+U on this structure, and so is taken not to change HSE06's."]}, "run_times": {"this_property": ["HSE06 single point with band energies (20 atoms, 40 k-points, bands at 6 k-points, spin-polarised): 87 s on 16 vCPUs (AMD EPYC)."]}}